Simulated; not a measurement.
{"formula": "InCr(BF4)F2", "space_group": "P1", "property": "quasiparticle band gap", "method": {"name": "G₀W₀ from r²SCAN, without phonons or spin–orbit coupling, but for the values that name the coupling", "program": "VASP 6.6.1", "known_error": "In our tests on 16 magnetic insulators of 3d metals, G₀W₀ from r²SCAN missed the measured gap, mostly an optical one, by 0.35 eV on average and by 1.1 at worst, and was usually too narrow."}, "notes": ["The d orbitals of Cr are filled as in the ground state, but neither r²SCAN nor G₀W₀ has a U.", "The least direct gap is taken within one spin.", "Excitations within a partly filled d shell can absorb light far below this gap.", "VASP gives the quasiparticle levels, in the ground state's magnetic order, and our own scripts extrapolate them in k-points and basis and interpolate them between k-points.", "Coordinates of k are in the reciprocal axes of the conventional cell.", "The remaining notes are on the crystal's structure and ground state.", "r²SCAN+U can choose the wrong magnetic order, or give one to a crystal that really has none."], "caution": "The crystal's structure or ground state is in some doubt; see the notes after the results.", "values": {"band_gap_eV": 5.05, "gap_type": null, "valence_top_at": "zone-boundary point k = (−0.5, 0.5, 0.5)", "conduction_bottom_at": "zone-boundary point k = (0, 0, 0.5)", "least_direct_gap_eV": 5.21, "least_direct_gap_at": "zone-boundary point k = (−0.5, 0.5, 0.5)", "numerical_error_eV": 0.07, "band_gap_with_spin_orbit_eV": 5.06, "band_gap_in_r²SCAN_eV": 1.78, "distance_between_the_two_spins'_valence_tops_eV": 1.46, "distance_between_the_two_spins'_conduction_bottoms_eV": 0.0, "quasiparticle_weight_at_valence_top": 0.73, "quasiparticle_weight_at_conduction_bottom": 0.8}, "structure": {"cell": {"a": 4.822, "b": 5.489, "c": 5.922, "alpha": 96.1, "beta": 100.01, "gamma": 104.5}, "sites": [["In", "1a", 0, 0, 0], ["Cr", "1a", 0.2692, 0.7944, 0.6004], ["B", "1a", 0.6797, 0.3293, 0.461], ["F", "1a", 0.0164, 0.8353, 0.3279], ["F", "1a", 0.459, 0.4487, 0.4368], ["F", "1a", 0.5255, 0.7656, 0.8785], ["F", "1a", 0.5902, 0.1038, 0.5623], ["F", "1a", 0.7515, 0.2659, 0.2523], ["F", "1a", 0.9331, 0.4835, 0.6244]], "relaxed_in": "r²SCAN+U (U = 1 eV on Cr)", "starting_structure": "a calculated one from the Alexandria database"}, "ground_state": {"method": "r²SCAN+U", "program": "our DFT code", "energy_above_hull_meV_per_atom": 92, "band_gap_eV": 2.23, "magnetic_order": "ferromagnetic", "kind_of_order_is_decided_in_this_method": false}, "notes_on_the_results": {"notes": ["The valence top is in the majority spin, and the conduction bottom in the other.", "The valence top of the majority spin lies 1.46 eV above the other spin's, and the two spins' conduction bottoms are level. So either spin may have the conduction bottom, whichever is named here.", "By their charge within the atoms' spheres, the states at the top are 59% Cr d, and those at the bottom 18% Cr d. At the bottom, most of the charge lies between the spheres. An empty d level lies within the error of the bottom, so which kind of state is lowest is too close to tell. In these runs r²SCAN's own gap is 1.78 eV, and these two states lie 2.64 eV apart in it. The electrons' permittivity ε∞, in the RPA on r²SCAN's orbitals, is 2.4 on the finest mesh. The quasiparticles' weights Z are 0.73 at the top and 0.80 at the bottom.", "Convergence: meshes of 8 and 12 k-points, with the screening and the empty bands cut off at 100 eV, put the two edge states 4.94 eV apart. Extrapolating the mesh changes that by +0.02 eV, and extrapolating the basis by +0.10 eV. These steps are numerical, and only their sum is G₀W₀'s gap. The basis's effect was found on a coarse mesh, with cutoffs of up to 370 eV, and carried to these states by a fit on their orbitals. The gap's numerical error is about ±0.07 eV, mostly from the basis.", "With spin–orbit coupling and the spins along c, the gap is 5.06 eV. The shifts are those of like states in self-consistent r²SCAN+U, at the edges' k-points and others near them in energy. That run has a U of 4 eV, starts from the collinear filling of the d orbitals, and tries no other.", "The remaining notes are on the crystal's structure and ground state.", "The lowest calculated mixture of competing phases rests on the fitted energy of Cr, with which that metal's compounds are usually off by 0.1 eV for each of its atoms, and seldom by over 0.3. Alloys and other metal-rich compounds of Cr are left out in r²SCAN+U, and one of them might lower the mixture.", "The magnetic order is undecided, since the lowest states are too close to rank with confidence.", "The gap depends on the order: in r²SCAN+U and on the same k-points, another state, with opposed spins and no net moment, has a gap that is 0.15 eV wider."]}, "run_times": {"this_property": ["Our DFT code, r²SCAN+U single point with band energies (9 atoms, 288 k-points, bands at 5 k-points, spin-polarised): 11 s on 16 vCPUs (AMD EPYC)."]}}